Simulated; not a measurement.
{"formula": "Ca2PbHgCl8", "space_group": "P2/m", "property": "band gap", "method": {"name": "HSE06, without phonons or spin–orbit coupling, but for the values that name the coupling", "program": "dft", "known_error": "In our tests on 150 semiconductors to which it gave 1 to 4 eV, HSE06 missed the measured gap by 0.3 eV on average, and was up to about 1 eV too narrow in ionic ones."}, "notes": ["HSE06's band edges were sought on its k-mesh, at points where the ground state's bands lie at or near their edges, and where its own levels pointed to a narrower gap. So a place that symmetry doesn't fix is usually taken from those bands, and is only rough.", "The change that spin–orbit coupling makes to the gap is from HSE06 made self-consistent with it.", "In our tests on five halides of Tl or Pb, HSE06's gap with the coupling was 0.4 to 1.0 eV narrower than the measured one.", "Coordinates of k are in the reciprocal axes of the conventional cell."], "structure": {"cell": {"a": 6.203, "b": 8.319, "c": 6.483, "beta": 90.24}, "sites": [["Ca", "2i", 0, 0.2571, 0], ["Pb", "1g", 0.5, 0, 0.5], ["Hg", "1h", 0.5, 0.5, 0.5], ["Cl", "2m", 0.2341, 0, 0.8605], ["Cl", "2n", 0.2452, 0.5, 0.8438], ["Cl", "4o", 0.2532, 0.2674, 0.3467]], "relaxed_in": "r²SCAN+rVV10", "starting_structure": "a calculated one from the Alexandria database"}, "values": {"band_gap_eV": 3.73, "gap_type": "indirect", "valence_top_at": "zone-boundary point k = (0.5, 0.5, 0)", "conduction_bottom_at": "zone-boundary point k = (0.5, 0, −0.5)", "least_direct_gap_eV": 4.1, "least_direct_gap_at": "near k = (0, 0, 0.33)", "band_gap_with_spin_orbit_eV": 3.71, "least_direct_gap_with_spin_orbit_eV": 4.07}, "ground_state": {"method": "r²SCAN+rVV10", "program": "dft", "energy_above_hull_meV_per_atom": 47, "band_gap_eV": 2.97, "band_gap_with_spin_orbit_eV": 2.95, "magnetic_order": "none"}, "run_times": {"this_property": ["HSE06 single point with band energies, 2 runs (12 atoms): 10 s (12 k-points, bands at 3 k-points) and 17 s (36 k-points, bands at 8 k-points) on 16 vCPUs.", "HSE06+SOC single point with band energies (12 atoms, 12 k-points, bands at 3 k-points): 2.2 min on 16 vCPUs (Intel Xeon).", "Together these used 42 vCPU-minutes."]}}